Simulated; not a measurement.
{"formula": "Ba2InNpS6", "space_group": "P2_1/c", "property": "Mössbauer parameters", "of": {"nucleus": "237Np"}, "method": {"name": "r²SCAN+rVV10", "program": "dft", "known_error": "In our tests its isomer shifts missed 6 measured ones by 6 mm/s on average, of a range of 92."}, "notes": ["The parameters are for atoms at rest. They are calculated with harder PAW data than usual. Velocities are for the γ ray of 59.54 keV. The coupling is eQVzz, for the ground level's tabulated quadrupole moment Q of +3886 mb (Stone, IAEA, INDC(NDS)-0833, 2021).", "The isomer shift is against NpAl₂, from the density at the nucleus by a straight line that is fitted to the measured shifts of 6 sites. So few sites, of which only one is in a metal, make the known error itself unsure. The one of Np(VI) was missed by 16 mm/s when it was left out of the fit. We haven't compared this nucleus's calculated couplings with measured ones.", "Spin–orbit coupling is left out, which can move the gradients at and beside In and Np. In our tests it moved some heavy elements' by next to nothing, and Bi's in Bi₂Se₃ by over half.", "The gradients are those of the magnetic state, whose order, uneven filling of the orbitals or slight distortion can give a site a gradient or an asymmetry that the structure's symmetry forbids.", "The remaining notes are on the crystal's structure and ground state.", "A partly filled 5f shell has several states in r²SCAN, and a calculation can end in one that is up to 0.1 eV per atom above the lowest, with another gap and another ranking of the magnetic orders.", "The ground state's moments on neptunium are the spins alone, without the orbital moments that spin–orbit coupling brings. The real moments on neptunium, and their order, may be quite different, or they may vanish.", "r²SCAN puts the filled 5f levels of neptunium too high and the empty ones too low, so the real gap may be much wider than r²SCAN's.", "With spin–orbit coupling a gap in r²SCAN+rVV10 is usually too narrow, so it needn't be nearer the real one than the gap without.", "r²SCAN+rVV10 can choose the wrong magnetic order, or give one to a crystal that really has none."], "structure": {"cell": {"a": 7.059, "b": 7.274, "c": 12.315, "beta": 124.64}, "sites": [["Ba", "4e", 0.2327, 0.0594, 0.7485], ["In", "2a", 0, 0, 0], ["Np", "2d", 0.5, 0, 0.5], ["S", "4e", 0.1668, 0.2031, 0.4615], ["S", "4e", 0.2606, 0.7057, 0.4626], ["S", "4e", 0.3242, 0.0083, 0.25]], "relaxed_in": "r²SCAN+rVV10", "starting_structure": "a calculated one from the Alexandria database"}, "values": {"sites": {"Np": {"isomer_shift_mm_per_s": -21, "quadrupole_coupling_mm_per_s": null}}}, "ground_state": {"method": "r²SCAN+rVV10", "program": "dft", "energy_above_hull_meV_per_atom": 65, "magnetic_order": "ferromagnetic"}, "notes_on_the_results": {"notes": ["At Np the calculation gives a quadrupole coupling eQVzz of +9.80 mm/s, from Vzz = +5.01 at 58° to its shortest bond (to S) and η = 0.56, with Vzz in 10²¹ V/m².", "No quadrupole coupling is given as a value, since the f shell may be partly filled, and this calculation can't be relied on for which of its orbitals are filled.", "No hyperfine field is given, since at Np it usually comes mostly from the 5f electrons' orbital moment, which needs spin–orbit coupling."]}, "run_times": {"this_property": ["r²SCAN+rVV10 single point with electric field gradients (20 atoms, 128 k-points, spin-polarised, 800 eV cutoff): 6.0 min on 16 vCPUs (Intel Xeon)."]}}